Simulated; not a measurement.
{"title": "The resistivity that dilute Os adds to Rh", "method": "Plane-wave PAW DFT in our DFT code, at 570 eV with a Fermi–Dirac smearing of 0.1 eV. In a small cell of 64 sites, r²SCAN relaxed each defect from one or more shaken starts with no symmetry, and the lowest end was searched for lower electronic and magnetic states in each functional but LAK, which is run without spin, and only where r²SCAN finds no moment. A moment that gains under 0.01 eV is dropped. That form, and up to two within 0.2 eV of it, were then relaxed with their symmetry held in a large cell of 216 sites at the crystal's own lattice, which chose between them. The resistivity is that of a lone defect in the infinite metal, to all orders in the large cell's self-consistent potential (on 4×4×4 k-points), and is averaged over its equivalent sites and orientations. One at.% is one defect for each 100 of the crystal's atoms. PBEsol, RPBE and LAK take the same structure, scaled to their own volume of the crystal. It's the cold, dilute limit, with no phonons, clusters or Kondo effect, and with no spin–orbit coupling unless that is named.", "our tests": "In our r²SCAN tests on about ten symmetric defects in six good metals, a denser mesh or a smearing of 0.04 eV changed the resistivity by at most 2%, and a cell of half the size by at most 4% (or 5% for one very weak scatterer). On 28 impurities' places, about twice as many fresh starts of the same kinds found nothing lower by more than about 0.01 eV, but other kinds of start often did. The functionals' spread is no bound on the error. Where H, B, C, N, O, F, P, S, Cl or Ar stands for a host atom, it was also searched from farther off that site. That found a lower form or pair at about one site in five, as their records say. Other guests had that search only in a few roomy hosts. About 600 of the searched sites also had a wider search in VASP, which led to a still lower form or pair at about 4% of them, so some of the rest probably have one too.", "lab check": "This method passed its lab check on elemental metals. The main method differed from the measured residual resistivities of 67 solutes and vacancies, in 12 elemental metals, by 30% on average, where our limit for passing is 35%. The 6 vacancies were off by a factor of 1.6 on average (5 too high), and the 12 solutes in cobalt by a factor of 1.6 on average (11 too low). The worst was a magnetic solute, too low by a factor of 4.9 in r²SCAN, but within a quarter in three other functionals. The main method differed from 6 less certain values, among them Ru's only two, by a factor of 2.3 on average. We found no measurement for Rh, Ir or a compound.", "host": {"formula": "Rh", "structure": "fcc", "space group": "Fm-3m (225)", "a, b and c in r²SCAN, Å": [3.802, 3.802, 3.802]}, "defects": [{"defect": "Os on the Rh site", "the added resistivity in the dilute limit, in µΩ·cm per at.%, as a mean over directions": {"r²SCAN": 0.957, "PBEsol": 0.886, "RPBE": 0.936, "LAK": 1.13}, "the methods' range, as % of their mean": 25, "that resistivity from the small cell, in r²SCAN": {"relaxed": 0.926, "with the host's atoms left on their sites": 0.803, "relaxed, with spin–orbit coupling": 1.01}, "the relaxed defect, in r²SCAN": {"nearest atoms' distances from it, Å (and those of their sites in the perfect crystal)": ["12 Rh at 2.67 (2.69)"], "largest move of a host atom, Å": 0.02, "swelling of the crystal at a fixed number of sites, Å³, from the stress": 0.2, "Bader charge, e": 0.19}, "search": {"starts": 1}}], "series": ["The resistivity of Os in place of an atom in conductors for wiring", "The resistivity of foreign atoms on the Rh site of Rh"], "structures, in r²SCAN": {"crystal": {"primitive vectors, Å": [[0.0, 1.9011, 1.9011], [1.9011, 0.0, 1.9011], [1.9011, 1.9011, 0.0]], "atoms, Å": ["Rh 0 0 0"], "supercell, in primitive vectors": [[6, 0, 0], [0, 6, 0], [0, 0, 6]]}, "Os on the Rh site": {"place in the crystal, Å": [0.0, 0.0, 0.0], "nearest atoms, from there": ["Os 0 0 0", "Rh 1.888 1.888 0", "Rh -1.888 -1.888 0", "Rh 1.888 0 1.888", "Rh 0 -1.888 1.888", "Rh -1.888 0 -1.888", "Rh 0 1.888 -1.888", "Rh 0 1.888 1.888", "Rh -1.888 0 1.888", "Rh -1.888 1.888 0", "Rh 0 -1.888 -1.888", "Rh 1.888 0 -1.888", "Rh 1.888 -1.888 0", "Rh 0 0 3.811", "Rh 0 3.811 0", "Rh -3.811 0 0", "Rh 3.811 0 0", "Rh 0 -3.811 0", "Rh 0 0 -3.811"]}}, "run_times": ["r²SCAN relaxation of the perfect crystal in our DFT code (1 atoms): 4 s on 8 vCPUs (AMD EPYC).", "r²SCAN relaxations from several starts, without symmetry, in our DFT code (64 atoms): 1,816 s on 16 vCPUs (Intel Xeon).", "r²SCAN search for lower electronic states in our DFT code (64 atoms): 658 s on 16 vCPUs (Intel Xeon 6975P-C).", "PBEsol stresses of the perfect crystal, for its volume, in our DFT code (1 atoms): 6 s on 8 vCPUs (AMD EPYC).", "PBEsol search for lower electronic states in our DFT code (64 atoms): 209 s on 16 vCPUs (Intel Xeon 6975P-C).", "RPBE stresses of the perfect crystal, for its volume, in our DFT code (1 atoms): 6 s on 8 vCPUs (AMD EPYC).", "RPBE search for lower electronic states in our DFT code (64 atoms): 209 s on 16 vCPUs (Intel Xeon 6975P-C).", "r²SCAN relaxation in our DFT code (216 atoms): 115 s on 16 vCPUs (AMD EPYC).", "r²SCAN residual resistivity in our DFT code, 3 runs (64 to 216 atoms): 37 to 413 s each on 16 vCPUs (AMD EPYC).", "PBEsol residual resistivity in our DFT code (216 atoms): 273 s on 16 vCPUs (AMD EPYC).", "RPBE residual resistivity in our DFT code (216 atoms): 483 s on 16 vCPUs (AMD EPYC).", "LAK stresses of the perfect crystal, for its volume, in our DFT code (1 atoms): 7 s on 8 vCPUs (AMD EPYC).", "LAK residual resistivity in our DFT code (216 atoms): 674 s on 16 vCPUs (Intel Xeon 6975P-C).", "r²SCAN+SOC residual resistivity in our DFT code (64 atoms): 723 s on 16 vCPUs (Intel Xeon).", "r²SCAN single point on the perfect supercell in our DFT code, 2 runs (64 to 216 atoms): 8 to 53 s each on 16 vCPUs (AMD EPYC).", "PBEsol single point on the perfect supercell in our DFT code (216 atoms): 42 s on 16 vCPUs (AMD EPYC).", "RPBE single point on the perfect supercell in our DFT code (216 atoms): 40 s on 16 vCPUs (AMD EPYC).", "r²SCAN stresses of the perfect crystal, for its volume, in our DFT code (1 atoms): 9 s on 8 vCPUs (AMD EPYC)."]}